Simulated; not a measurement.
{"formula": "Rb2K2PuO6", "space_group": "C2/m", "property": "band gap", "method": {"name": "HSE06, without phonons or spin–orbit coupling, but for the values that name the coupling", "program": "dft", "known_error": "In our three tests on gaps that end in an empty f level, HSE06 without spin–orbit coupling lay 0 to 1.1 eV above the measured optical gap."}, "notes": ["HSE06's band edges were sought on its k-mesh, at points where the ground state's bands lie at or near their edges, and where its own levels pointed to a narrower gap. So a place that symmetry doesn't fix is usually taken from those bands, and is only rough.", "The change that spin–orbit coupling makes to the gap is from HSE06 made self-consistent with it.", "Coordinates of k are in the reciprocal axes of the conventional cell.", "The remaining notes are on the crystal's structure and ground state.", "The ground state's two gaps alone don't show whether spin–orbit coupling has inverted the bands."], "structure": {"cell": {"a": 6.743, "b": 10.646, "c": 6.637, "beta": 111.15}, "sites": [["Rb", "4g", 0, 0.1876, 0], ["K", "4h", 0, 0.3458, 0.5], ["Pu", "2c", 0, 0, 0.5], ["O", "4i", 0.1709, 0, 0.3135], ["O", "8j", 0.1832, 0.1325, 0.6801]], "relaxed_in": "r²SCAN", "starting_structure": "a calculated one from the Alexandria database"}, "values": {"band_gap_eV": 2.66, "gap_type": "direct", "valence_top_at": "near k = (0.46, 0, 0.29)", "conduction_bottom_at": "near k = (0.46, 0, 0.29)", "least_direct_gap_eV": 2.66, "band_gap_with_spin_orbit_eV": 2.19, "least_direct_gap_with_spin_orbit_eV": 2.19}, "ground_state": {"method": "r²SCAN", "program": "dft", "energy_above_hull_meV_per_atom": 103, "band_gap_eV": 0.81, "band_gap_with_spin_orbit_eV": 0.47, "magnetic_order": "none"}, "notes_on_the_results": {"notes": ["The conduction bands are as low at the zone-boundary point k = (0, 1, 0.5), to within 0.01 eV."]}, "run_times": {"this_property": ["HSE06 single point with band energies, 3 runs (11 atoms): from 69 s (36 k-points, bands at 5 k-points) to 1.9 min (45 k-points, bands at 7 k-points) on 16 vCPUs (Intel Xeon), summing to 4.7 min.", "HSE06+SOC single point with band energies (11 atoms, 45 k-points, bands at 3 k-points): 9.9 min on 16 vCPUs (Intel Xeon).", "Together these used 3.9 vCPU-hours."]}}